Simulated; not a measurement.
{"reaction": "SiMe3(NEt2) + HF → SiMe2F(NEt2) + CH4", "what": "Exchange of Me in (diethylamino)trimethylsilane with HF, in the gas", "ligands": {"Me": "methyl", "NEt2": "diethylamido"}, "about": "Each species is calculated as one uncharged molecule in vacuum, in its lowest form found, whatever its form in a real solid, liquid or vapour. Molecules are chosen to fill series, and some have never been made.", "series": ["Exchange of Me in SiMe3Z with HF, in the gas", "Exchange of Me in SiMe3(NEt2) with a co-reactant, in the gas"], "method": {"program": "The DFT code, in Gaussian basis sets, with all electrons and scalar relativity (X2C).", "structures": "Shapes, conformers and spins were searched with the learned potential OrbMol-v2. The lowest few of each spin were then relaxed in PBE0-D3(BJ), which also gave the harmonic vibrations. That used x2c-TZVPPall on C and H, and the energies' basis on other atoms.", "energies": "Single points on those structures, each with a search for lower electronic states, in x2c-TZVPPall (quadruple zeta from K on) with added diffuse functions, and with no counterpoise correction. Open shells are unrestricted, and so is a singlet where that lowers it. Each species has the spin that is lowest in ωB97M-V, which is the main method. ωB97M(2) is a double hybrid.", "CCSD(T)": "On restricted Hartree–Fock orbitals, in x2c-TZVPPall, plus MP2's change on going to x2c-QZVPPall with added diffuse functions. Hf to Hg instead have cc-pwCVTZ-PP and cc-pwCVQZ-PP, with core potentials. The valence is correlated, with any shells just under it, and the rest is frozen. It isn't extrapolated to a complete basis.", "thermal_terms": "An ideal gas at 1 bar, of rigid rotors with PBE0-D3(BJ)'s unscaled harmonic vibrations. The entropy of modes under about 100 cm⁻¹ is damped by Grimme's formula. Only one conformer counts, so entropies and free energies of floppy molecules are rough. All the methods share these terms, and the spin–orbit shift.", "charges_and_bond_orders": "Intrinsic charges and spin populations come from the DFT code's own form of intrinsic atomic orbitals, and bond orders are Wiberg–Mayer indices in similar orbitals.", "spin_orbit_coupling": "Only degenerate radicals' first-order lowering is counted, from their PBE0 orbitals, or for a free atom from the DFT code's built-in PBE atom."}, "check_against_measurements": "On 30 measured exchange enthalpies (nearly all the mean, per ligand, of replacing all of a centre's halides, methyls or hydrides with HF or water), ωB97M-V is off by a mean of 5 kJ/mol (11%), and passes the marks that were set beforehand. Its changes between like molecules are 19% off, and 58 of the 58 clear ones have the right sign. The other methods' mean errors are PBE0-D3(BJ) 15% on 32, r²SCAN-D4 10% on 32, ωB97M(2) 9.7%, CCSD(T) 7.6%. Cases that the two ωB97M functionals were probably fitted to don't count for those.", "check_of_the_search": "Of 139 random reactions that were searched again, with 2.5 times the effort and other random starts, 0 of 263 species and 2 of 32 saddles came out over 4 kJ/mol lower. The largest fall in a barrier was 41 kJ/mol (13%). The reaction enthalpies moved by a mean of 0.1 kJ/mol (0.04%). That leaves out 1 whose repeat hadn't ended.", "products_less_reactants": {"enthalpy_at_298_K_kJ_per_mol": {"ωB97M-V": -163.1, "PBE0-D3(BJ)": -154.0, "r²SCAN-D4": -168.2, "ωB97M(2)": -163.2, "CCSD(T)": -163.1}, "agreement": "The 5 values agree on its sign. They span 14 kJ/mol, or 9% of ωB97M-V's.", "its_parts_kJ_per_mol": {"ωB97M-V electronic energy": -166.8, "spin–orbit shift": 0.0, "PBE0-D3(BJ) zero-point energy": 5.1, "heating to 298 K": -1.4}, "PBE0-D3(BJ)_entropy_at_298_K_J_per_mol_K": -3, "ωB97M-V_Gibbs_energy_at_1_bar_kJ_per_mol": {"298 K": -162, "500 K": -161, "700 K": -159}, "D3(BJ)_dispersion's_part_of_PBE0's_value_kJ_per_mol": 7.5}, "barrier": {"path": "One step, in the reactant's spin, in which one molecule of the co-reactant binds to the centre, and passes a hydrogen to the leaving ligand's donor atom. No other mechanism was searched, and one may be faster. Any complex of the two reactants isn't calculated here. Where a Lewis acid meets a base such as NH3 or H2O, the barrier from their complex can be higher by 100 kJ/mol or more.", "search": "It's the lowest found in 40 tries with the learned potential OrbMol-v2, refined in PBE0-D3(BJ). Only the potential's own saddle, which lies close by, was followed downhill to both sides.", "check_against_measurements": "This kind of step is unchecked, as the check had no such case. A check on 9 measured activation energies (of β-hydride elimination from alkyls of B, Al and Ga, and of the decay of SiH4, Si2H6 and GeH4) missed its marks, as only 5 gave a saddle in PBE0. With ωB97M-V added for such saddles, 9 of the same cases give one, and ωB97M-V is off by a mean of 10 kJ/mol (6.3%), and most on Si2H6, whose saddle lies under its products. Its changes between like molecules are 83% off, and too few are clear for a verdict.", "from_the_separate_reactants_to_the_saddle_without_tunnelling": {"enthalpy_at_298_K_kJ_per_mol": {"ωB97M-V": 127.2, "PBE0-D3(BJ)": 124.9, "r²SCAN-D4": 112.1, "ωB97M(2)": 134.9, "CCSD(T)": 141.3}, "agreement": "The 5 values agree on its sign. They span 29 kJ/mol, or 23% of ωB97M-V's.", "its_parts_kJ_per_mol": {"ωB97M-V electronic energy": 131.5, "spin–orbit shift": 0.0, "PBE0-D3(BJ) zero-point energy": 2.3, "heating to 298 K": -6.6}, "PBE0-D3(BJ)_entropy_at_298_K_J_per_mol_K": -161, "ωB97M-V_Gibbs_energy_at_1_bar_kJ_per_mol": {"298 K": 175, "500 K": 208, "700 K": 240}, "D3(BJ)_dispersion's_part_of_PBE0's_value_kJ_per_mol": -7.8}, "saddle_in_PBE0-D3(BJ)": {"imaginary_wavenumber_cm⁻¹": 807, "breaking": [{"bond": "F–H", "length_Å": 1.236, "order": 0.28}, {"bond": "Si–C", "length_Å": 2.205, "order": 0.38}], "forming": [{"bond": "C–H", "length_Å": 1.288, "order": 0.48}, {"bond": "Si–F", "length_Å": 2.109, "order": 0.2}], "moving_hydrogen's_intrinsic_charge_e": 0.33, "centre's_intrinsic_charge_e": 1.38, "atoms_Å": "Si 0.000 0.000 0.000; C -1.947 0.048 -1.034; H -1.595 0.613 -1.894; H -2.423 0.705 -0.309; H -2.726 -0.635 -1.401; C 1.422 -0.569 -1.056; H 1.097 -0.803 -2.071; H 2.219 0.175 -1.099; H 1.807 -1.496 -0.631; C -0.133 -0.414 1.808; H 0.307 0.352 2.445; H 0.372 -1.365 1.976; H -1.175 -0.558 2.099; C 1.364 3.529 -1.246; C 0.343 2.405 -1.312; N 0.085 1.738 -0.051; C -0.645 2.541 0.916; C 0.228 3.239 1.949; H 1.570 3.909 -2.249; H 1.003 4.367 -0.647; H 2.299 3.176 -0.809; H -0.596 2.804 -1.728; H 0.698 1.661 -2.029; H -1.249 3.287 0.383; H -1.363 1.910 1.450; H 0.812 2.512 2.515; H 0.928 3.931 1.484; H -0.390 3.801 2.654; F -0.675 -1.981 -0.260; H -1.369 -1.045 -0.672"}}, "rates": {"method": "Transition-state theory for this one path, with no tunnelling or recrossing, for a free precursor molecule in 100 Pa of the co-reactant. It's capped where the step or its reverse would outrun the collisions of hard spheres 5 Å across. Where the two bind by over about 90 kJ/mol, most of the precursor can be held as their complex, and reacts more slowly than this. It's the forward rate alone, in the high-pressure limit, so a small molecule at a reactor's pressure can be far slower, and a surface far faster. The rates aren't checked against measurements, and an error of 10 kJ/mol changes one 8-fold at 300 °C. The methods share their entropies, whose error can be tenfold too, and isn't in the spread.", "200 °C": {"log10_of_the_rate_per_s": {"ωB97M-V": -12.5, "PBE0-D3(BJ)": -12.2, "r²SCAN-D4": -10.8, "ωB97M(2)": -13.3, "CCSD(T)": -14.0}, "spread_across_methods_in_powers_of_ten": 3.2, "in_ωB97M-V": {"set_by": "the saddle", "ΔH_kJ_per_mol": 126, "log10_of_the_prefactor_of_exp(−ΔH/RT)_per_s": 1.5}}, "300 °C": {"log10_of_the_rate_per_s": {"ωB97M-V": -9.9, "PBE0-D3(BJ)": -9.7, "r²SCAN-D4": -8.6, "ωB97M(2)": -10.6, "CCSD(T)": -11.2}, "spread_across_methods_in_powers_of_ten": 2.7, "in_ωB97M-V": {"set_by": "the saddle", "ΔH_kJ_per_mol": 126, "log10_of_the_prefactor_of_exp(−ΔH/RT)_per_s": 1.5}}, "400 °C": {"log10_of_the_rate_per_s": {"ωB97M-V": -8.1, "PBE0-D3(BJ)": -8.0, "r²SCAN-D4": -7.0, "ωB97M(2)": -8.7, "CCSD(T)": -9.2}, "spread_across_methods_in_powers_of_ten": 2.3, "in_ωB97M-V": {"set_by": "the saddle", "ΔH_kJ_per_mol": 126, "log10_of_the_prefactor_of_exp(−ΔH/RT)_per_s": 1.6}}}, "species": [{"species": "SiMe3(NEt2)", "name": "(diethylamino)trimethylsilane", "formula": "C7H19NSi", "spin": "singlet", "starts_relaxed": {"by the learned potential": 36, "by DFT, until clearly higher": 3}, "in_PBE0-D3(BJ)": {"bonds_to_the_centre": [{"ligand": "Me", "count": 3, "distances_Å": {"Si–C": 1.878}, "bond_order": 0.84, "relaxed_force_constant_N_per_m": 275, "ligand's_intrinsic_charge_e": -0.32}, {"ligand": "NEt2", "count": 1, "distances_Å": {"Si–N": 1.729}, "bond_order": 0.85, "relaxed_force_constant_N_per_m": 401, "ligand's_intrinsic_charge_e": -0.35}], "angles_degrees": {"C–Si–C": [108, 109, 110], "C–Si–N": [109, 112]}, "centre's_charge_e": {"intrinsic": 1.28, "Bader": 2.94}, "dipole_moment_D": 0.32, "highest_filled_level_eV": -5.93, "orbital_gap_eV": 5.69, "zero_point_energy_kJ_per_mol": 656.9, "entropy_at_298_K_J_per_mol_K": 484, "strongest_harmonic_infrared_bands_[cm⁻¹,km/mol]": [[852, 158], [862, 114], [1224, 86], [1270, 104], [3120, 133]], "atoms_Å": "Si 0.000 0.000 0.000; C -1.567 -0.393 -0.958; H -1.468 -0.116 -2.010; H -2.422 0.154 -0.552; H -1.801 -1.460 -0.919; C 1.383 -1.047 -0.708; H 1.594 -0.787 -1.748; H 2.304 -0.913 -0.137; H 1.117 -2.107 -0.684; C -0.265 -0.419 1.804; H 0.626 -0.212 2.400; H -0.492 -1.484 1.901; H -1.101 0.134 2.236; C 2.299 2.632 -1.448; C 0.838 2.213 -1.400; N 0.438 1.669 -0.117; C 0.115 2.653 0.892; C -1.288 3.236 0.775; H 2.551 3.064 -2.420; H 2.521 3.380 -0.684; H 2.948 1.773 -1.272; H 0.201 3.066 -1.668; H 0.658 1.465 -2.179; H 0.235 2.204 1.881; H 0.849 3.466 0.848; H -1.451 3.683 -0.207; H -2.042 2.458 0.915; H -1.456 4.010 1.528"}}, {"species": "HF", "name": "hydrogen fluoride", "formula": "HF", "smiles": "F", "spin": "singlet"}, {"species": "SiMe2F(NEt2)", "name": "(diethylamino)fluorodimethylsilane", "formula": "C6H16FNSi", "spin": "singlet", "starts_relaxed": {"by the learned potential": 36, "by DFT, until clearly higher": 3}, "in_PBE0-D3(BJ)": {"bonds_to_the_centre": [{"ligand": "Me", "count": 2, "distances_Å": {"Si–C": 1.857}, "bond_order": 0.87, "relaxed_force_constant_N_per_m": 300, "ligand's_intrinsic_charge_e": -0.3}, {"ligand": "F", "count": 1, "distances_Å": {"Si–F": 1.619}, "bond_order": 0.62, "relaxed_force_constant_N_per_m": 451, "ligand's_intrinsic_charge_e": -0.58}, {"ligand": "NEt2", "count": 1, "distances_Å": {"Si–N": 1.707}, "bond_order": 0.9, "relaxed_force_constant_N_per_m": 446, "ligand's_intrinsic_charge_e": -0.33}], "angles_degrees": {"C–Si–C": [113], "C–Si–F": [105, 106], "C–Si–N": [110, 111], "F–Si–N": [111]}, "centre's_charge_e": {"intrinsic": 1.52, "Bader": 3.05}, "dipole_moment_D": 1.83, "highest_filled_level_eV": -6.45, "orbital_gap_eV": 6.2, "zero_point_energy_kJ_per_mol": 569.3, "entropy_at_298_K_J_per_mol_K": 469, "strongest_harmonic_infrared_bands_[cm⁻¹,km/mol]": [[810, 105], [849, 100], [882, 138], [1218, 97], [1282, 97]], "atoms_Å": "Si 0.000 0.000 0.000; C 0.743 -1.516 -0.775; H 0.619 -1.515 -1.860; H 0.297 -2.430 -0.379; H 1.815 -1.544 -0.567; C 0.384 0.162 1.811; H 1.463 0.217 1.965; H -0.055 1.064 2.241; H 0.002 -0.696 2.368; F 0.735 1.263 -0.696; C -2.344 0.174 -2.672; C -2.319 -0.640 -1.387; N -1.685 0.036 -0.270; C -2.530 0.995 0.423; C -3.453 0.351 1.444; H -2.865 -0.367 -3.466; H -2.854 1.129 -2.529; H -1.329 0.390 -3.011; H -3.342 -0.910 -1.102; H -1.806 -1.587 -1.568; H -1.901 1.736 0.922; H -3.121 1.563 -0.306; H -4.097 -0.399 0.980; H -2.873 -0.144 2.225; H -4.097 1.098 1.913"}}, {"species": "CH4", "name": "methane", "formula": "CH4", "smiles": "C", "spin": "singlet"}], "run_times": ["search over shapes, conformers and spins, with the learned potential OrbMol-v2, 4 runs (2 to 28 atoms): 10 to 127 s each on 4 vCPUs (AMD EPYC, Intel Xeon).", "PBE0-D3(BJ) relaxations and vibrations, in the DFT code, 2 runs (25 to 28 atoms): 109 to 122 s each on 8 vCPUs (AMD EPYC).", "single points in four functionals, with PBE0's charges and bond orders, in the DFT code, 2 runs (25 to 28 atoms): 80 to 122 s each on 8 vCPUs (AMD EPYC).", "PBE0-D3(BJ) relaxations and vibrations, in the DFT code, 2 runs (2 to 5 atoms): 4 to 7 s each on 4 vCPUs (AMD EPYC).", "single points in four functionals, with PBE0's charges and bond orders, in the DFT code, 2 runs (2 to 5 atoms): 9 to 14 s each on 4 vCPUs (AMD EPYC).", "CCSD(T) in a triple-zeta basis, and MP2 in a quadruple-zeta one, in the DFT code, 2 runs (28 to 30 atoms): 23 to 34 s each on one H200.", "CCSD(T) in a triple-zeta basis, and MP2 in a quadruple-zeta one, in the DFT code, 2 runs (2 to 5 atoms): 3 to 5 s each on 4 vCPUs (AMD EPYC).", "CCSD(T) in a triple-zeta basis, and MP2 in a quadruple-zeta one, in the DFT code (25 atoms): 341 s on 32 vCPUs (AMD EPYC).", "search for the saddle point, with the learned potential OrbMol-v2 (30 atoms): 549 s on 4 vCPUs (AMD EPYC).", "PBE0-D3(BJ) saddle search and vibrations, in the DFT code (30 atoms): 76 s on 16 vCPUs (AMD EPYC).", "single points in four functionals, with PBE0's charges and bond orders, in the DFT code (30 atoms): 68 s on 16 vCPUs (AMD EPYC)."]}